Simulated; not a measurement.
{"formula": "Mg2Rh5GeP2", "space_group": "P4/mbm", "property": "plasma frequency and Fermi velocity", "method": {"name": "r²SCAN", "program": "The DFT code and BoltzTraP2 26.3.1", "known_error": "In our tests on 28 metals, its plasma frequencies missed the measured ones by 13% in the median and were mostly too high, most of all in the magnets Fe and FeSn, at 1.7 and 2.6 times the measured."}, "notes": ["BoltzTraP2 interpolated the bands from 490 irreducible k-points. The sums over the Fermi surface are at 300 K, without spin–orbit coupling. The plasma frequency is Drude's, unscreened. All electrons are taken to have one mean free path λ, which isn't calculated. Correlations that make electrons heavier are left out."], "structure": {"cell": {"a": 9.239, "c": 3.372}, "sites": [["Mg", "4g", 0.1713, 0.6713, 0], ["Rh", "2c", 0, 0.5, 0.5], ["Rh", "8j", 0.074, 0.2077, 0.5], ["Ge", "2a", 0, 0, 0], ["P", "4g", 0.3711, 0.8711, 0]], "relaxed_in": "r²SCAN", "starting_structure": "a calculated one from the Alexandria database"}, "values": {"plasma_frequency_eV": 4.34, "rms_fermi_velocity_1e5_m_per_s": 5.64, "resistivity_times_mean_free_path_1e-16_ohm_m2": 16.8, "lowest_plasma_frequency_eV": 2.81, "highest_plasma_frequency_eV": 6.39, "resistivity_times_mean_free_path_along_best_axis_1e-16_ohm_m2": 8.06, "resistivity_times_mean_free_path_along_worst_axis_1e-16_ohm_m2": 36.6}, "ground_state": {"method": "r²SCAN", "program": "dft", "energy_above_hull_meV_per_atom": 54, "magnetic_order": "none"}, "notes_on_the_results": {"notes": ["The plasma frequency is 2.81 eV in the ab plane and 6.39 along c, with a root mean square of 4.34. On their own k-mesh, these sums have 0.33 states per eV and atom at the Fermi level.", "The resistivity times λ is 36.6 × 10⁻¹⁶ Ω m² in the ab plane and 8.06 along c, with a harmonic mean of 16.8."]}, "run_times": {"this_property": ["r²SCAN single point with band energies, 7 runs (20 atoms, 144 k-points): from 15 s (bands at 40 k-points) to 90 s (bands at 320 k-points) on 16 vCPUs (Intel Xeon), summing to 6.5 min.", "BoltzTraP2, band interpolation and Boltzmann transport, 4 runs (20 atoms, 10 bands): from 4 s (40 irreducible k-points) to 9 s (200 irreducible k-points) on 4 vCPUs, summing to 27 s.", "Together these used 1.8 vCPU-hours."]}}